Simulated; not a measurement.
{"formula": "Sr4SiP4", "space_group": "P4_2/nmc", "property": "Bader charges", "method": {"name": "r²SCAN+rVV10, with Bader's analysis of the density", "program": "our DFT code", "known_error": "In our tests on over 100 crystals, our DFT code's and VASP's mean charges of an element differed by 0.01 e in the median, and by about 0.3 e at most, in perchlorates, where our DFT code's match a calculation with all the electrons."}, "notes": ["A Bader charge is not an oxidation state: in a salt it's usually smaller, and in an alloy it also counts how the atoms share the space.", "Our own script averages the atoms' charges, and gives any maximum of the density on a bond between two like atoms of a non-metal or metalloid to those atoms."], "caution": "The crystal's structure or ground state is in some doubt; see the notes after the results.", "structure": {"origin_choice": 2, "cell": {"a": 8.661, "c": 6.366}, "sites": [["Sr", "8g", 0.25, 0.0197, 0.5703], ["Si", "2a", 0.75, 0.25, 0.75], ["P", "8g", 0.25, 0.529, 0.0529]], "relaxed_in": "r²SCAN+rVV10", "starting_structure": "a calculated one from the Alexandria database"}, "values": {"mean_charges_e": {"Sr": 1.43, "Si": 1.72, "P": -1.86}, "mean_basin_volumes_Å3": {"Sr": 20.0, "Si": 9.3, "P": 37.3}}, "ground_state": {"method": "r²SCAN+rVV10", "program": "our DFT code", "energy_above_hull_meV_per_atom": 34, "magnetic_order": "none"}, "notes_on_the_results": {"notes": ["The remaining notes are on the crystal's structure and ground state.", "The crystal lies 34 meV per atom above another structure of this formula, one from the Materials Project in space group P-43n.", "At its size, the gap in r²SCAN+rVV10 is typically 20 to 40% too narrow, by our tests, and can be under half the real one."]}, "run_times": {"this_property": ["Our DFT code, r²SCAN+rVV10 single point with Bader charges (18 atoms, 72 k-points): 30 s on 4 vCPUs (AMD EPYC)."]}}